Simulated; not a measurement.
{"formula": "Ti6CuC4", "space_group": "Cmcm", "property": "optical response and colour of a metal", "method": {"name": "r²SCAN", "program": "dft", "known_error": "In our tests on 21 metals, its reflectance near 633 nm missed the measured one by 4 percentage points in the median, but by 19 to 28 in copper, TiN and AuAl₂, and in an earlier test by 38 in VN."}, "notes": ["The spectrum is that of independent particles, without local fields or spin–orbit coupling. The free electrons' damping isn't calculated, but taken as 0.1 eV. The transitions between bands are smeared by 0.1 eV, and their lifetimes, which would smooth peaks and dips, are left out.", "A reflectance is a flat surface's at normal incidence, and the colour is that of its mirror reflection in daylight. They and ε are means over polarisations. The film is free-standing and has that mean ε, and the sunlight is AM1.5G. The sphere is far smaller than the wavelength, and a value for a range is a mean over photon energy.", "The lowest plasmon is taken as the first energy at which ε₁ rises through zero with an ε₂ under 2, or under 5 if that zero is sharp. The strongest peak of energy loss can lie far higher. Over 8 eV ε₁ often grazes zero, so the plasmon can be many eV wide, and another zero could have counted. Its energy hasn't been tested against measurement."], "structure": {"cell": {"a": 3.094, "b": 10.277, "c": 16.222}, "sites": [["Ti", "4a", 0, 0, 0], ["Ti", "4c", 0, 0.1527, 0.25], ["Ti", "8f", 0, 0.2747, 0.5777], ["Ti", "8f", 0, 0.4633, 0.1508], ["Cu", "4c", 0, 0.8414, 0.25], ["C", "8f", 0, 0.0909, 0.1227], ["C", "8f", 0, 0.3614, 0.0403]], "relaxed_in": "r²SCAN", "starting_structure": "a calculated one from the Alexandria database"}, "values": {"unscreened_plasma_energy_of_free_electrons_eV": 2.51, "least_unscreened_plasma_energy_over_polarisations_eV": 1.68, "polarisation_of_plasmon_and_onset": "along a", "lowest_plasmon_eV": 13.26, "interband_onset_eV": null, "reflectance_percent": {"450 nm": 47, "550 nm": 44, "633 nm": 44, "650 nm": 44}, "permittivity_at_633_nm": {"ε1": 5.7, "ε2": 15}, "interband_ε2": {"0.5 eV": 57, "0.75 eV": 44, "1 eV": 35, "1.25 eV": 23, "1.5 eV": 17, "2 eV": 15, "3 eV": 16, "5 eV": 10}, "colour_CIELAB": {"L*": 72, "a*": 1, "b*": -3, "C*": 3}, "sunlight_absorbed_by_an_opaque_piece_percent": 48, "daylight_through_a_10_nm_film_percent": 29, "width_of_hyperbolic_range_eV": 0.0, "absorption_of_a_small_sphere_in_water_um2_per_um3": {"400 to 700 nm": 13, "700 to 1350 nm": 6.5}, "mean_interband_ε2_from_800_to_2500_nm": 33}, "ground_state": {"method": "r²SCAN", "program": "dft", "energy_above_hull_meV_per_atom": 28, "magnetic_order": "none"}, "notes_on_the_results": {"notes": ["The free electrons' plasma energy is 2.51 eV (3.2 along a, 2.4 along b and 1.7 along c). The plasmon is given for light polarised along a, where the crystal conducts best. That polarisation's ε₁ first rises through zero at 1.73 eV, but with an ε₂ of 14 that is too damped to count as a plasmon. The lowest zero that is sharp, or has little loss, is the plasmon at 13.26 eV.", "For light polarised along a, the ε₂ of the transitions between bands is already over 1 at 0.3 eV, the lowest energy that is looked at, so no onset is given. A clear window, in which it stays under 1 just above the plasmon, is looked for only where the plasmon lies under 5 eV.", "At 633 nm, depending on the polarisation, it reflects 41% along a, 44% along b and 46% along c, a contrast of 6 points by the unrounded values.", "The absorption of a small sphere of it in water has no strong, clear peak between 0.5 and 5 eV, but rises to 47 μm² per μm³ by 5 eV. The sphere's plasmon needs ε₁ near −3.5 and a small ε₂.", "From 3.48 eV to 4.34 eV, ε₁ is negative for one polarisation and positive for another, and that is the widest of several such stretches. But to count as hyperbolic it has to be larger in size than ε₂ in both, and no such range is 0.05 eV wide. Within that stretch it comes nearest at 3.76 eV, where ε is −1.6 + 13i along a, 1.4 + 13i along b and 1.8 + 12i along c."]}, "run_times": {"this_property": ["r²SCAN single point with independent-particle optics (22 atoms, 300 k-points, 254 bands, k·p interpolation between the k-points): 60 s on 16 vCPUs (AMD EPYC)."]}}